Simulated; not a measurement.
{"formula": "Dy3AlC", "space_group": "Pm-3m", "property": "plasma frequency and Fermi velocity", "method": {"name": "r²SCAN", "program": "Our DFT code and BoltzTraP2 26.3.1", "known_error": "In our tests on 28 metals, its plasma frequencies missed the measured ones by 13% in the median and were mostly too high, most of all in the magnets Fe and FeSn, at 1.7 and 2.6 times the measured."}, "notes": ["BoltzTraP2 interpolated the bands from 440 irreducible k-points. The sums over the Fermi surface are at 300 K, without spin–orbit coupling. The plasma frequency is Drude's, unscreened. All electrons are taken to have one mean free path λ, which isn't calculated. Correlations that make electrons heavier are left out.", "The remaining notes are on the crystal's structure and ground state.", "Dy is calculated as trivalent, with its 4f electrons held in the core, so their moment and levels are left out. Its PAW file is pslibrary's, regenerated with an added f projector that was set by agreement with VASP."], "caution": "Some of these results are doubtful; see the notes after them.", "structure": {"cell": {"a": 4.871}, "sites": [["Dy", "3c", 0, 0.5, 0.5], ["Al", "1a", 0, 0, 0], ["C", "1b", 0.5, 0.5, 0.5]], "relaxed_in": "r²SCAN", "starting_structure": "a calculated one from the Materials Project"}, "values": {"plasma_frequency_eV": 0.72, "rms_fermi_velocity_1e5_m_per_s": 2.03, "resistivity_times_mean_free_path_1e-16_ohm_m2": 218}, "ground_state": {"method": "r²SCAN", "program": "our DFT code", "energy_above_hull_meV_per_atom": 0, "magnetic_order_without_4f_moments": "none"}, "notes_on_the_results": {"notes": ["In this method it has few carriers, whose number rests on a slight overlap of the bands, so these figures are only rough.", "The remaining notes are on the crystal's structure and ground state.", "The ground state's bands, in r²SCAN, touch or overlap only slightly, and that functional can close a real gap."]}, "run_times": {"this_property": ["Our DFT code, r²SCAN single point with band energies, 6 runs (5 atoms, 500 k-points): from 6 s (bands at 40 k-points) to 12 s (bands at 320 k-points) on 4 vCPUs (AMD EPYC), summing to 56 s.", "Our DFT code, r²SCAN single point with band energies (5 atoms, 500 k-points, bands at 440 k-points): 6 s on 16 vCPUs (AMD EPYC).", "BoltzTraP2, band interpolation and Boltzmann transport, 4 runs (5 atoms, 7 bands): from 2 s (40 irreducible k-points) to 5 s (440 irreducible k-points) on 4 vCPUs (Intel Xeon), summing to 13 s.", "Together these used 6.2 vCPU-minutes."]}}